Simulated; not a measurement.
{"formula": "Zr2Pd2GaBi", "space_group": "I-42d", "property": "electronic permittivity and Born charges", "method": {"name": "HSE06 perturbation theory, with the ions held, on the structure from r²SCAN", "program": "dft", "known_error": "In our tests of HSE06 on 19 crystals without moments, the electronic permittivity was typically 2% from the measured one, and at worst 35% too low."}, "notes": ["The structure's stability wasn't tested in HSE06.", "The values leave out spin–orbit coupling.", "The remaining notes are on the crystal's structure and ground state.", "Without spin–orbit coupling, the gap in r²SCAN of a compound of Pb, Bi or Po can be far wider than the real one, as it is in PbTe and Bi₂Te₃."], "caution": "Some of these results are doubtful; see the notes after them.", "values": {"electronic_permittivity": null, "refractive_index": null, "principal_refractive_indices": null, "birefringence": null, "reflectance_below_the_gap": null, "electronic_polarisability_Å3_per_formula_unit": null, "electronic_permittivity_tensor": null, "born_charges_e": null}, "structure": {"cell": {"a": 6.333, "c": 12.608}, "sites": [["Zr", "8c", 0, 0, 0.2434], ["Pd", "8d", 0.2371, 0.25, 0.125], ["Ga", "4a", 0, 0, 0], ["Bi", "4b", 0, 0, 0.5]], "relaxed_in": "r²SCAN", "starting_structure": "a calculated one from the Open Quantum Materials Database"}, "ground_state": {"method": "r²SCAN", "program": "dft", "energy_above_hull_meV_per_atom": 0, "magnetic_order": "none"}, "notes_on_the_results": {"notes": ["The numbers that follow are only as calculated, and are too unsure to count as results. The response to a field didn't converge with the k-points of our usual mesh, and no finer one was run.", "Electronic permittivity ε∞, with the ions held: 17.86 in the plane of a and b and 17.89 along c, with a mean of 17.87. Well below the gap and above the vibrations, the mean gives a refractive index of 4.227, and the birefringence is 0.003, with the higher index for a field along c.", "Born charges in e, as means over directions: Zr +2.72 (principal values +2.21, +2.73 and +3.22), Pd −3.33 (principal values −3.88, −3.33 and −2.78), Ga +0.81, Bi +0.41.", "Where the gap without exact exchange is narrow or closed, as it is here, HSE06's electronic permittivity can be far off."]}, "run_times": {"this_property": ["HSE06 single point (12 atoms, 32 k-points): 46 s on 16 vCPUs (Intel Xeon).", "HSE06 DFPT permittivity and Born charges with their ground state (12 atoms, 32 k-points): 18 min on 32 vCPUs (Intel Xeon).", "Together these used 9.9 vCPU-hours."]}}